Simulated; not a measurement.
{"formula": "AgRuO3", "space_group": "R-3", "property": "phonon spectrum", "method": {"name": "harmonic phonons by finite displacements in r²SCAN", "program": "The DFT code for the forces and phonopy 4.13 for the interpolation, with our own scripts for the force constants and sums", "known_error": "In our tests of r²SCAN on magnetic insulators, mostly with a U, the highest optical frequency at Γ, without any longitudinal shift, was typically 1% from the measured one and at worst 35% (17 crystals), and the entropy, which lacks the spins' part, up to 22% too low (4)."}, "notes": ["The force constants are from frozen waves at 8 distinct wavevectors, on a superlattice that is at least 16 Å across.", "The LO–TO splitting is from Born charges and ε∞ found by perturbation theory with PBEsol+U, on the crystal as relaxed in PBEsol+U, with a U of 3.5 eV on Ru, so the longitudinal modes and the highest frequency are less sure than the rest.", "The sums over the modes are given whether or not the crystal survives to each temperature, and leave out anharmonicity, thermal expansion and the spins' part.", "An instability between the calculated wavevectors could be missed, as could a weak one to a uniform strain.", "The Debye temperature is that of a Debye spectrum with the same mean frequency, and can lie far from the usual one, which rests on the sound waves.", "Wavevectors q are in the reciprocal axes of the conventional cell.", "The remaining notes are on the crystal's structure and ground state.", "r²SCAN can choose the wrong magnetic order, or give one to a crystal that really has none."], "caution": "Some of these results are doubtful; see the notes after them.", "structure": {"cell": {"a": 5.244, "c": 15.988}, "sites": [["Ag", "6c", 0, 0, 0.1382], ["Ru", "6c", 0, 0, 0.3377], ["O", "18f", 0.0065, 0.3843, 0.9334]], "relaxed_in": "r²SCAN", "starting_structure": "a calculated one from the Open Quantum Materials Database"}, "values": {"has_imaginary_modes": null, "highest_frequency_cm-1": 625, "optical_frequencies_at_gamma_cm-1": [89, 92, 92, 107, 107, 124, 171, 206, 206, 268, 299, 299, 318, 318, 332, 444, 444, 459, 480, 480, 507, 507, 520, 555, 555, 591, 623], "frequencies_at_zone_boundary_cm-1": {"q = (0, 0, 3/2)": [6, 6, 76, 76, 81, 106, 112, 112, 112, 170, 212, 212, 270, 297, 297, 319, 319, 329, 439, 439, 461, 499, 499, 510, 510, 540, 540, 572, 590, 625], "q = (1/2, 0, 1/2)": [49, 66, 68, 81, 92, 95, 99, 124, 128, 194, 208, 220, 256, 269, 279, 283, 311, 326, 420, 476, 482, 492, 499, 500, 518, 545, 567, 578, 596, 625], "q = (0, 1/2, 1)": [54, 66, 74, 76, 80, 89, 94, 130, 139, 197, 216, 223, 261, 263, 270, 289, 318, 322, 423, 478, 489, 492, 505, 509, 516, 545, 563, 575, 595, 619]}, "dispersion_cm-1": {"(ζ, 0, 0)": {"ζ = 0": [0, 0, 0, 89, 92, 92, 107, 109, 124, 171, 206, 206, 268, 299, 308, 318, 318, 332, 444, 459, 477, 480, 507, 507, 520, 544, 555, 555, 591, 623], "ζ = 3/4": [39, 49, 72, 83, 85, 98, 102, 116, 141, 162, 214, 217, 264, 283, 291, 296, 318, 329, 432, 473, 477, 492, 503, 515, 527, 536, 559, 569, 587, 623], "ζ = 3/2": [54, 66, 74, 76, 80, 89, 94, 130, 139, 197, 216, 223, 261, 263, 270, 289, 318, 322, 423, 478, 489, 492, 505, 509, 516, 545, 563, 575, 595, 619]}, "(ζ, ζ, 0)": {"ζ = 0": [0, 0, 0, 89, 92, 92, 107, 109, 124, 171, 206, 206, 268, 299, 308, 318, 318, 332, 444, 459, 477, 480, 507, 507, 520, 544, 555, 555, 591, 623], "ζ = 1/3*": [60, 70, 77, 79, 83, 95, 113, 118, 122, 200, 203, 211, 268, 272, 291, 293, 298, 321, 398, 475, 482, 486, 504, 510, 529, 548, 553, 584, 609, 610], "ζ = 1/2": [54, 66, 74, 76, 80, 89, 94, 130, 139, 197, 216, 223, 261, 263, 270, 289, 318, 322, 423, 478, 489, 492, 505, 509, 516, 545, 563, 575, 595, 619]}, "(0, 0, ζ)": {"ζ = 0": [0, 0, 0, 89, 92, 92, 107, 107, 136, 171, 206, 206, 271, 299, 299, 318, 318, 332, 444, 444, 459, 480, 480, 507, 507, 551, 555, 555, 591, 623], "ζ = 3/4*": [19, 19, 62, 83, 83, 86, 111, 111, 133, 170, 209, 209, 270, 298, 298, 317, 317, 331, 445, 445, 455, 487, 487, 509, 509, 548, 548, 562, 589, 625], "ζ = 3/2": [6, 6, 76, 76, 81, 106, 112, 112, 112, 170, 212, 212, 270, 297, 297, 319, 319, 329, 439, 439, 461, 499, 499, 510, 510, 540, 540, 572, 590, 625]}}, "density_of_states": {"bin_width_cm-1": 40, "percent_of_modes": [1, 10, 14, 5, 3, 7, 6, 10, 3, 0, 3, 4, 14, 7, 8, 4]}, "mean_frequency_cm-1": 315, "mean_frequency_by_element_cm-1": {"Ag": 88, "Ru": 242, "O": 415}, "debye_temperature_of_the_mean_frequency_K": 604, "widest_gap_cm-1": 65, "branch_groups": [{"branches": 12, "range_cm-1": [0, 225], "kinetic_energy_percent": {"Ag": 49, "Ru": 28, "O": 23}}, {"branches": 6, "range_cm-1": [256, 332], "kinetic_energy_percent": {"O": 72, "Ru": 27}}, {"branches": 12, "range_cm-1": [397, 625], "kinetic_energy_percent": {"O": 91}}], "zero_point_energy_meV_per_atom": 58.6, "vibrational_free_energy_meV_per_atom": {"50 K": 58, "100 K": 55, "200 K": 43, "298 K": 22, "600 K": -79, "1000 K": -269}, "vibrational_entropy_J_per_K_mol_atoms": {"50 K": 2.9, "100 K": 7.8, "200 K": 16.6, "298 K": 23.9, "600 K": 39.2, "1000 K": 51.5}, "isochoric_heat_capacity_J_per_K_mol_atoms": {"50 K": 4.9, "100 K": 9.5, "200 K": 16.3, "298 K": 19.9, "600 K": 23.4, "1000 K": 24.4}, "isochoric_specific_heat_at_298_K_J_per_g_K": 0.387, "mean_on_site_force_constant_N_per_m": {"Ag": 59, "Ru": 488, "O": 184}, "rms_displacement_along_one_axis_at_298_K_Å": null, "rms_displacement_along_one_axis_at_0_K_Å": null, "rms_displacement_by_axis_at_298_K_Å": null}, "ground_state": {"method": "r²SCAN", "program": "dft", "energy_above_hull_meV_per_atom": 0, "magnetic_order": "antiferromagnetic"}, "notes_on_the_results": {"notes": ["No mode is imaginary at the wavevectors that were calculated. Between them the interpolation dips to 6i cm⁻¹ in a few modes, which is probably its own error.", "The mode of 6 cm⁻¹ at q = (0, 0, 3/2) is within the calculation's noise of zero, and so might be imaginary.", "The optical frequencies at Γ are without the shift of the longitudinal modes, which takes none above the highest.", "The zone's boundary is listed only where a wave doubles the cell. The softest mode there has 49% of its kinetic energy on Ru, 28% on Ag and 23% on O, and moves the atoms mostly perpendicular to c.", "The displacements are unsettled and may be far off, and the sums at 50 to 200 K are less sure than the rest, since they rest on the longest waves, which the interpolation makes too soft.", "The forces are those of its calculated antiferromagnetic order at 0 K.", "The dispersion's lines are in the reciprocal axes of the conventional cell, and run from Γ up to the wave that doubles the primitive cell. A point with * is interpolated, which is least sure for the lowest branches, and can make a real mode imaginary. At ζ = 0 the longitudinal modes have their shift for that direction. Here the interpolation may well make the lowest modes too soft.", "The remaining notes are on the crystal's structure and ground state.", "Without a U, the gap in r²SCAN of a compound with moments on an open d shell can be several times too narrow.", "The ground state leaves out spin–orbit coupling, which is strong on Ru, and can change or remove the moments, and with them the order and any gap."]}, "run_times": {"this_property": ["r²SCAN single point, 108 runs (spin-polarised): from 28 s (10 atoms, 8×8×8 k-mesh) to 7.3 min (40 atoms, 128 k-points) on 16 vCPUs, summing to 5.7 h.", "PBEsol+U single point, 5 runs (10 atoms, spin-polarised): from 6 s (50 k-points, light settings) to 24 s (400 k-points) on 4 vCPUs (AMD EPYC), summing to 67 s.", "PBEsol+U relaxation (10 atoms, 196 k-points, spin-polarised, 6 steps): 14 s on 16 vCPUs (AMD EPYC).", "PBEsol+U search for the lowest filling of the orbitals (10 atoms, 25 k-points, spin-polarised, light settings): 5 s on 4 vCPUs (AMD EPYC).", "PBEsol+U single point with band energies (10 atoms, 7×7×7 k-mesh, bands at 174 k-points, spin-polarised): 16 s on 16 vCPUs (AMD EPYC).", "PBEsol+U single point with band energies, 3 runs (10 atoms, 7×7×7 k-mesh, spin-polarised): from 22 s (bands at 15 k-points) to 29 s (bands at 45 k-points) on 4 vCPUs (AMD EPYC), summing to 76 s.", "PBEsol+U DFPT permittivity and Born charges with their ground state (10 atoms, 7×7×7 k-mesh, 9×9×9 k-mesh for the density and further k-points of its own for the field's response, spin-polarised): 4.0 min on 16 vCPUs (AMD EPYC).", "phonopy, phonon spectrum and thermal properties from given force constants (10 atoms): 6 s on 4 vCPUs (AMD EPYC).", "phonopy, phonon density of states from given force constants (10 atoms): 4 s on 4 vCPUs (AMD EPYC).", "phonopy, phonon dispersion from given force constants (10 atoms): 2 s on 4 vCPUs (AMD EPYC).", "Together these used 93 vCPU-hours."]}}